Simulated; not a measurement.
{"subject": "A step of wet etching: the Ti–O bond of TiF₃–OTi(OH)₃, attacked in water by HF₂⁻, with 3 further water molecules", "context": "The cluster is a free molecule that stands for one site of TiO₂, with no lattice to hold it. A metal starts with at most four neighbours here, fewer than it has in many solids, and so may react far more easily than its film. Its levels include its uptake of water, which is taken to be fast, so they aren't like for like with a nonmetal's. It can take up only the case's own few waters, which it shares with any second metal, so it may still have too few. The etchant is met in buffered and dilute HF. Clusters and etchants are crossed systematically, so this needn't be a workable etch, and one step's rate isn't a film's etch rate.", "cluster_smiles": "[OH][Ti]([OH])([OH])[O:2][Ti:1]([F])([F])[F]", "etchant_smiles": "[F-:3].F", "numbered_atoms": "1 is the centre, 2 leaves it, and 3 or an atom like it attacks. Protons on N, O, S and halogens are free to move, so the names are of the starting forms.", "total_charge": -1, "method": {"search": "A learned potential (OrbMol-v2), with a correction for the solvent that we fitted to DFT, searched at random for the complexes, intermediates and saddles, with protons passing directly or by way of the other molecules. It kept only paths on which the named etchant breaks the named bond, though a water may bind the centre too, and which leave the cluster's other bonds whole. So an attack by another of the molecules, on another bond or on a capping group may be faster. It also left out structures with a further bridge to a metal, which can be much lower. Most of that search ran on a quicker network that we taught to copy the potential, which then refined the lowest. A second search tried more of the waters on each metal, and other ways of sharing them and their protons, at the minima and saddles of the likelier paths, and a third did so again at those that then seemed to decide the barrier. DFT converged those that seemed clearly lower, and ωB97M-V chose among them. B3LYP-D4 binds each of a metal's ligands about 10 kJ/mol more weakly than ωB97M-V. That, and its liking for H₃O⁺, were then allowed for in choosing those forms, the paths and the side wells. All structures are closed shells, so no path by way of radicals, or of the solid's own electrons and holes, was searched.", "structures_and_vibrations": "B3LYP-D4 in PySCF, in a C-PCM continuum of water with SMD's radii (but at least 2 Å for metals), then converged the lowest candidates, followed each saddle downhill to both its ends by relaxations in short steps, and gave the vibrations, by differences of its forces. Its basis is def2-SVP on H to F, and def2-TZVP on heavier atoms without the main groups' f functions, with diffuse functions on N, chalcogens and halogens. Every structure, vibration and energy here is from DFT or beyond. ", "energies": "Final energies are single points by PySCF, in the def2-TZVPD basis with density fitting, in SMD's continuum of water at 25 °C, with SMD18's radii for Br and I and at least 2 Å for each metal. Elements past Kr have def2's scalar-relativistic core potentials, and there is no other relativity, no spin–orbit coupling and no counterpoise correction. The second continuum is C-PCM, with 1.2 times the van der Waals radii (1.32 Å for H, and at least 2.4 Å for metals) and no surface tensions. The values in a vacuum are on the same structures. There most ions with two or more negative charges don't bind their last electrons, which only the basis holds in. CCSD(T) is a composite estimate of its basis limit in a vacuum, with ωB97M-V's solvation energy added: Hartree–Fock in quadruple zeta, MP2's correlation extrapolated from triple and quadruple zeta (both by PySCF), and Psi4's DLPNO-CCSD(T) less its local MP2 in triple zeta, with its normal cut-offs, but for a tight one on pairs and looser ones on triples. The bases are jun-cc-pV(n+d)Z for H, B to F and Al to Cl, cc-pwCVnZ for the d block, and aug-cc-pwCVnZ less its highest diffuse shell for the heavier p block, with core potentials from Cu on. The d block's outer cores and the heavier p block's d shells are correlated, and other cores are frozen. On 14 small reactions of ours, the local approximation was 0.014 eV (0.6% of their mean size) from canonical CCSD(T) on average, and at most 0.04 eV (3%), and bound every complex a little too weakly.", "charges_and_bond_orders": "Charges, Wiberg's bond orders (both in intrinsic atomic orbitals) and frontier levels are ωB97M-V's in SMD. Atoms are numbered by their lines in that point's own structure, and angles are in degrees.", "free_energies": "A free energy adds to each method's energy the zero-point and thermal terms of a rigid rotor and harmonic oscillator, with Grimme's free-rotor entropy for soft modes, at 1 mol/L. Each state is the lowest arrangement that was found for it, with no symmetry number or entropy of conformers, so values are for one bond. Changes of conformer and of hydrogen bonds, the moves of protons away from an intermediate's centre or within the reactants' and products' complexes, and a metal's uptake of water are all taken to be fast.", "barriers_and_rates": "The barrier is the largest rise in free energy along the path, from the separate reactants, their complex, or any intermediate that is reached before that rise's top. B3LYP-D4, with estimated thermal terms, judges which minima off the path are so reached. But where such a minimum seemed deep enough to raise the barrier, and its way in lay within about 30 kJ/mol of that top, ωB97M-V at 25 °C settles it for all methods. Every method's barrier is along the path that is lowest by ωB97M-V, which needn't be its own lowest. Rates are Eyring's, with no tunnelling or recrossing. The continuum is that of pure water at 25 °C at every temperature, which is a rough stand-in for a hot or concentrated bath, and its own entropy is counted in the energy. Bringing molecules together costs a gas's entropy here, so a barrier from the separate reactants probably grows too fast with temperature, by roughly 15 kJ/mol in 100 K, and these rates give no reliable activation energy."}, "known_errors": "These calculations missed their check against measurements, in every method. On 31 measured rates of molecules in water, ωB97M-V's barriers are 13 kJ/mol (17%) off on average, which is over a hundredfold in rate. It orders 49 of 53 clearly different pairs of molecules' rates rightly, but its differences are about as far off as the measured ones are large. Against 19 etch rates of Si, Ge and their compounds, each taken as one site's barrier, it's 27 kJ/mol (30%) off, and orders only 16 of 21 clear pairs rightly, so it doesn't predict selectivities. Its 22 activation energies are 30 kJ/mol (51%) too low on average. No molecule tested an oxidation, fluoride's attack on Si, or any bond of Si or Ge but Si–O, and nothing tested HfO₂, ZrO₂, a low-k film or any III–V compound but AlN. For metals, ωB97M-V's barriers are 15 kJ/mol (29%) too low on average for eight exchanges on dissolved Al and Ga. Against nine etch rates of metals' oxides they are 44 (54%) too low, and order only 8 of 14 clear pairs rightly. In our own tests, three new searches in place of the one, with an earlier and less thorough way of following them up, moved 102 barriers by 4 kJ/mol (6%) on average, 13 of them by over 10, and by at most 26. Converging and vibrating the structures again in a triple-zeta basis on every atom moved 21 smaller cases' barriers by 1.2 kJ/mol (1.4%) on average, and by at most 4. The forces leave out the grid's response. Adding it, on a finer grid, moved 34 structures' free energies by 0.3 kJ/mol on average (0.4% of a typical barrier), and by at most 3.", "separate_reactants": {"about": "The zero of every level is the cluster alone at 1 mol/L, and the etchant together with its waters at 1 mol/L, each in the continuum. Its metal has taken up no more water there, so the other levels include any that it then binds. The etchant's waters are arranged as in a further search, for forms with fewer hydrogen bonds, whose softer vibrations lower the free energy. ", "cluster": {"centre": "Ti6", "centre's_charge": 1.69, "centre's_neighbours": [{"atoms": "Ti6–O5", "group": "O(Ti), which leaves", "length_ang": 1.74, "bond_order": 1.2, "charge": -0.71, "hydrogen_bonds_accepted": 0}, {"atoms": "Ti6–F7", "group": "F", "length_ang": 1.788, "bond_order": 0.81, "charge": -0.5, "hydrogen_bonds_accepted": 0, "angle_from_the_leaving_atom": 109}, {"atoms": "Ti6–F8", "group": "F", "length_ang": 1.787, "bond_order": 0.81, "charge": -0.5, "hydrogen_bonds_accepted": 0, "angle_from_the_leaving_atom": 109}, {"atoms": "Ti6–F9", "group": "F", "length_ang": 1.787, "bond_order": 0.81, "charge": -0.5, "hydrogen_bonds_accepted": 0, "angle_from_the_leaving_atom": 109}], "highest_filled_eV": -11.75, "lowest_empty_eV": 0.03}, "etchant_with_its_waters": {"molecules": "HF₂⁻ + 3 H₂O", "highest_filled_eV": -11.33, "imaginary_modes_counted_as_real_per_cm": ["52i"]}}, "mechanism": "binding first: the metal takes a new group, beside its waters or in place of one, and the bond breaks afterwards", "lowest_path_found": [{"point": "the reactants' complex", "molecules": "Ti₂H₇O₆F₃ + HF₂⁻ + H₂O", "free_energy_at_25_C_kJ_per_mol": {"ωB97M-V": -36.7, "PBE0-D3(BJ)": -28.5, "r²SCAN-D4": -46.0, "LC-ωPBE-D3(BJ)": -22.8, "ωB97M-V in C-PCM": -55.9}, "energy_without_thermal_terms_by_ωB97M-V_kJ_per_mol": -124.4, "centre": "Ti6", "centre's_charge": 1.58, "centre's_neighbours": [{"atoms": "Ti6–O5", "group": "O(Ti), which leaves", "length_ang": 1.784, "bond_order": 1.09, "charge": -0.72, "hydrogen_bonds_accepted": 0}, {"atoms": "Ti6–F7", "group": "F", "length_ang": 1.833, "bond_order": 0.74, "charge": -0.53, "hydrogen_bonds_accepted": 0, "angle_from_the_leaving_atom": 98}, {"atoms": "Ti6–F8", "group": "F", "length_ang": 1.847, "bond_order": 0.69, "charge": -0.56, "hydrogen_bonds_accepted": 0, "angle_from_the_leaving_atom": 100}, {"atoms": "Ti6–F9", "group": "F", "length_ang": 1.849, "bond_order": 0.68, "charge": -0.56, "hydrogen_bonds_accepted": 0, "angle_from_the_leaving_atom": 100}, {"atoms": "Ti6–O13", "group": "OH₂", "length_ang": 2.125, "bond_order": 0.34, "charge": -0.73, "hydrogen_bonds_accepted": 0, "angle_from_the_leaving_atom": 94}, {"atoms": "Ti6–O14", "group": "OH₂", "length_ang": 2.29, "bond_order": 0.21, "charge": -0.73, "hydrogen_bonds_accepted": 0, "angle_from_the_leaving_atom": 176}]}, {"point": "saddle 1", "what": "Between the two ends of its descents, Ti6–F10 forms and H22 moves from F10 to F11.", "unstable_mode_per_cm": "90i", "that_mode_mostly_changes": ["Ti6–F10"], "free_energy_at_25_C_kJ_per_mol": {"ωB97M-V": -14.3, "PBE0-D3(BJ)": 1.9, "r²SCAN-D4": -25.7, "LC-ωPBE-D3(BJ)": 1.0, "ωB97M-V in C-PCM": -38.9}, "energy_without_thermal_terms_by_ωB97M-V_kJ_per_mol": -106.8, "centre": "Ti6", "centre's_charge": 1.59, "centre's_neighbours": [{"atoms": "Ti6–O5", "group": "O(Ti), which leaves", "length_ang": 1.752, "bond_order": 1.2, "charge": -0.74, "hydrogen_bonds_accepted": 0}, {"atoms": "Ti6–F7", "group": "F", "length_ang": 1.814, "bond_order": 0.77, "charge": -0.52, "hydrogen_bonds_accepted": 0, "angle_from_the_leaving_atom": 107}, {"atoms": "Ti6–F8", "group": "F", "length_ang": 1.834, "bond_order": 0.73, "charge": -0.54, "hydrogen_bonds_accepted": 0, "angle_from_the_leaving_atom": 101}, {"atoms": "Ti6–F9", "group": "F", "length_ang": 1.85, "bond_order": 0.66, "charge": -0.57, "hydrogen_bonds_accepted": 0, "angle_from_the_leaving_atom": 136}, {"atoms": "Ti6–F10", "group": "F", "length_ang": 2.845, "bond_order": 0.06, "charge": -0.61, "hydrogen_bonds_accepted": 2, "angle_from_the_leaving_atom": 73}, {"atoms": "Ti6–O13", "group": "OH₂", "length_ang": 2.166, "bond_order": 0.31, "charge": -0.74, "hydrogen_bonds_accepted": 0, "angle_from_the_leaving_atom": 86}], "other_changing_bonds": [{"atoms": "F10–H22", "length_ang": 1.166, "bond_order": 0.39}, {"atoms": "F11–H22", "length_ang": 1.119, "bond_order": 0.43}]}, {"point": "intermediate 1", "what": "an intermediate with the bond whole, and a new group other than water on the metal", "molecules": "Ti₂H₁₀O₇F₄ + F⁻", "free_energy_at_25_C_kJ_per_mol": {"ωB97M-V": -68.1, "PBE0-D3(BJ)": -43.7, "r²SCAN-D4": -76.4, "LC-ωPBE-D3(BJ)": -48.1, "ωB97M-V in C-PCM": -91.7}, "energy_without_thermal_terms_by_ωB97M-V_kJ_per_mol": -171.8, "centre": "Ti6", "centre's_charge": 1.58, "centre's_neighbours": [{"atoms": "Ti6–O5", "group": "O(Ti), which leaves", "length_ang": 1.789, "bond_order": 1.07, "charge": -0.69, "hydrogen_bonds_accepted": 0}, {"atoms": "Ti6–F7", "group": "F", "length_ang": 1.917, "bond_order": 0.54, "charge": -0.59, "hydrogen_bonds_accepted": 1, "angle_from_the_leaving_atom": 94}, {"atoms": "Ti6–F8", "group": "F", "length_ang": 1.851, "bond_order": 0.69, "charge": -0.56, "hydrogen_bonds_accepted": 0, "angle_from_the_leaving_atom": 101}, {"atoms": "Ti6–F9", "group": "F", "length_ang": 1.855, "bond_order": 0.68, "charge": -0.57, "hydrogen_bonds_accepted": 0, "angle_from_the_leaving_atom": 98}, {"atoms": "Ti6–F10", "group": "F", "length_ang": 1.91, "bond_order": 0.55, "charge": -0.59, "hydrogen_bonds_accepted": 1, "angle_from_the_leaving_atom": 96}, {"atoms": "Ti6–O13", "group": "OH₂", "length_ang": 2.296, "bond_order": 0.21, "charge": -0.73, "hydrogen_bonds_accepted": 0, "angle_from_the_leaving_atom": 175}]}, {"point": "saddle 2", "what": "Between the two ends of its descents, Ti6–F11 forms and H18 moves from F11 to O1.", "unstable_mode_per_cm": "98i", "that_mode_mostly_changes": ["Ti6–F11"], "free_energy_at_25_C_kJ_per_mol": {"ωB97M-V": -29.8, "PBE0-D3(BJ)": -12.3, "r²SCAN-D4": -40.3, "LC-ωPBE-D3(BJ)": -12.1, "ωB97M-V in C-PCM": -54.6}, "energy_without_thermal_terms_by_ωB97M-V_kJ_per_mol": -121.1, "centre": "Ti6", "centre's_charge": 1.61, "centre's_neighbours": [{"atoms": "Ti6–O5", "group": "O(Ti), which leaves", "length_ang": 1.773, "bond_order": 1.1, "charge": -0.75, "hydrogen_bonds_accepted": 0}, {"atoms": "Ti6–F7", "group": "F", "length_ang": 1.863, "bond_order": 0.67, "charge": -0.58, "hydrogen_bonds_accepted": 0, "angle_from_the_leaving_atom": 94}, {"atoms": "Ti6–F8", "group": "F", "length_ang": 1.858, "bond_order": 0.66, "charge": -0.58, "hydrogen_bonds_accepted": 0, "angle_from_the_leaving_atom": 140}, {"atoms": "Ti6–F9", "group": "F", "length_ang": 1.838, "bond_order": 0.7, "charge": -0.53, "hydrogen_bonds_accepted": 1, "angle_from_the_leaving_atom": 107}, {"atoms": "Ti6–F10", "group": "F", "length_ang": 1.925, "bond_order": 0.53, "charge": -0.6, "hydrogen_bonds_accepted": 1, "angle_from_the_leaving_atom": 91}, {"atoms": "Ti6–F11", "group": "FH", "length_ang": 2.876, "bond_order": 0.06, "charge": -0.59, "hydrogen_bonds_accepted": 0, "angle_from_the_leaving_atom": 72}], "other_changing_bonds": [{"atoms": "O1–H18", "length_ang": 1.353, "bond_order": 0.29}, {"atoms": "F11–H18", "length_ang": 1.035, "bond_order": 0.52}]}, {"point": "intermediate 2", "what": "an intermediate with the bond whole, and a new group other than water on the metal", "molecules": "Ti₂H₈O₆F₅⁻ + H₂O", "free_energy_at_25_C_kJ_per_mol": {"ωB97M-V": -94.5, "PBE0-D3(BJ)": -66.0, "r²SCAN-D4": -97.2, "LC-ωPBE-D3(BJ)": -72.8, "ωB97M-V in C-PCM": -110.4}, "energy_without_thermal_terms_by_ωB97M-V_kJ_per_mol": -192.6, "centre": "Ti6", "centre's_charge": 1.63, "centre's_neighbours": [{"atoms": "Ti6–O5", "group": "O(Ti), which leaves", "length_ang": 1.938, "bond_order": 0.63, "charge": -0.7, "hydrogen_bonds_accepted": 0}, {"atoms": "Ti6–F7", "group": "F", "length_ang": 1.864, "bond_order": 0.67, "charge": -0.57, "hydrogen_bonds_accepted": 0, "angle_from_the_leaving_atom": 177}, {"atoms": "Ti6–F8", "group": "F", "length_ang": 1.879, "bond_order": 0.63, "charge": -0.56, "hydrogen_bonds_accepted": 1, "angle_from_the_leaving_atom": 90}, {"atoms": "Ti6–F9", "group": "F", "length_ang": 1.851, "bond_order": 0.7, "charge": -0.56, "hydrogen_bonds_accepted": 0, "angle_from_the_leaving_atom": 91}, {"atoms": "Ti6–F10", "group": "F", "length_ang": 1.929, "bond_order": 0.53, "charge": -0.59, "hydrogen_bonds_accepted": 1, "angle_from_the_leaving_atom": 89}, {"atoms": "Ti6–F11", "group": "F", "length_ang": 1.915, "bond_order": 0.55, "charge": -0.58, "hydrogen_bonds_accepted": 1, "angle_from_the_leaving_atom": 88}]}, {"point": "saddle 3", "what": "Between the two ends of its descents, H22 moves from O13 to O5.", "unstable_mode_per_cm": "711i", "that_mode_mostly_changes": ["O13–H22", "O5–H22"], "free_energy_at_25_C_kJ_per_mol": {"ωB97M-V": -51.7, "PBE0-D3(BJ)": -44.9, "r²SCAN-D4": -67.7, "LC-ωPBE-D3(BJ)": -39.4, "ωB97M-V in C-PCM": -66.8}, "energy_without_thermal_terms_by_ωB97M-V_kJ_per_mol": -133.9, "centre": "Ti6", "centre's_charge": 1.64, "centre's_neighbours": [{"atoms": "Ti6–O5", "group": "OH(Ti), which leaves", "length_ang": 2.079, "bond_order": 0.41, "charge": -0.79, "hydrogen_bonds_accepted": 0}, {"atoms": "Ti6–F7", "group": "F", "length_ang": 1.837, "bond_order": 0.73, "charge": -0.54, "hydrogen_bonds_accepted": 0, "angle_from_the_leaving_atom": 179}, {"atoms": "Ti6–F8", "group": "F", "length_ang": 1.851, "bond_order": 0.69, "charge": -0.56, "hydrogen_bonds_accepted": 0, "angle_from_the_leaving_atom": 88}, {"atoms": "Ti6–F9", "group": "F", "length_ang": 1.897, "bond_order": 0.58, "charge": -0.57, "hydrogen_bonds_accepted": 1, "angle_from_the_leaving_atom": 87}, {"atoms": "Ti6–F10", "group": "F", "length_ang": 1.847, "bond_order": 0.7, "charge": -0.56, "hydrogen_bonds_accepted": 0, "angle_from_the_leaving_atom": 87}, {"atoms": "Ti6–F11", "group": "F", "length_ang": 1.898, "bond_order": 0.58, "charge": -0.57, "hydrogen_bonds_accepted": 1, "angle_from_the_leaving_atom": 88}], "other_changing_bonds": [{"atoms": "O5–H22", "length_ang": 1.176, "bond_order": 0.45}, {"atoms": "O13–H22", "length_ang": 1.251, "bond_order": 0.38}]}, {"point": "intermediate 3", "what": "an intermediate with the bond whole, and a new group other than water on the metal", "molecules": "Ti₂H₈O₆F₅⁻ + H₂O", "free_energy_at_25_C_kJ_per_mol": {"ωB97M-V": -89.6, "PBE0-D3(BJ)": -60.6, "r²SCAN-D4": -92.2, "LC-ωPBE-D3(BJ)": -67.8, "ωB97M-V in C-PCM": -109.0}, "energy_without_thermal_terms_by_ωB97M-V_kJ_per_mol": -188.7, "centre": "Ti6", "centre's_charge": 1.65, "centre's_neighbours": [{"atoms": "Ti6–O5", "group": "OH(Ti), which leaves", "length_ang": 2.032, "bond_order": 0.47, "charge": -0.81, "hydrogen_bonds_accepted": 0}, {"atoms": "Ti6–F7", "group": "F", "length_ang": 1.904, "bond_order": 0.56, "charge": -0.57, "hydrogen_bonds_accepted": 1, "angle_from_the_leaving_atom": 88}, {"atoms": "Ti6–F8", "group": "F", "length_ang": 1.847, "bond_order": 0.71, "charge": -0.55, "hydrogen_bonds_accepted": 0, "angle_from_the_leaving_atom": 88}, {"atoms": "Ti6–F9", "group": "F", "length_ang": 1.84, "bond_order": 0.73, "charge": -0.54, "hydrogen_bonds_accepted": 0, "angle_from_the_leaving_atom": 179}, {"atoms": "Ti6–F10", "group": "F", "length_ang": 1.879, "bond_order": 0.62, "charge": -0.56, "hydrogen_bonds_accepted": 1, "angle_from_the_leaving_atom": 87}, {"atoms": "Ti6–F11", "group": "F", "length_ang": 1.889, "bond_order": 0.6, "charge": -0.56, "hydrogen_bonds_accepted": 1, "angle_from_the_leaving_atom": 87}]}, {"point": "saddle 4", "what": "Between the two ends of its descents, Ti6–O5 breaks.", "unstable_mode_per_cm": "39i", "that_mode_mostly_changes": ["O5–Ti6"], "free_energy_at_25_C_kJ_per_mol": {"ωB97M-V": -24.2, "PBE0-D3(BJ)": -19.0, "r²SCAN-D4": -35.7, "LC-ωPBE-D3(BJ)": -13.8, "ωB97M-V in C-PCM": -41.0}, "energy_without_thermal_terms_by_ωB97M-V_kJ_per_mol": -115.0, "centre": "Ti6", "centre's_charge": 1.71, "centre's_neighbours": [{"atoms": "Ti6–O5", "group": "OH(Ti), which leaves", "length_ang": 3.22, "bond_order": 0.03, "charge": -0.76, "hydrogen_bonds_accepted": 0}, {"atoms": "Ti6–F7", "group": "F", "length_ang": 1.858, "bond_order": 0.66, "charge": -0.55, "hydrogen_bonds_accepted": 1, "angle_from_the_leaving_atom": 85}, {"atoms": "Ti6–F8", "group": "F", "length_ang": 1.833, "bond_order": 0.7, "charge": -0.52, "hydrogen_bonds_accepted": 1, "angle_from_the_leaving_atom": 71}, {"atoms": "Ti6–F9", "group": "F", "length_ang": 1.865, "bond_order": 0.64, "charge": -0.55, "hydrogen_bonds_accepted": 1, "angle_from_the_leaving_atom": 84}, {"atoms": "Ti6–F10", "group": "F", "length_ang": 1.779, "bond_order": 0.86, "charge": -0.47, "hydrogen_bonds_accepted": 0, "angle_from_the_leaving_atom": 179}, {"atoms": "Ti6–F11", "group": "F", "length_ang": 1.809, "bond_order": 0.77, "charge": -0.52, "hydrogen_bonds_accepted": 0, "angle_from_the_leaving_atom": 69}]}, {"point": "the products' complex", "molecules": "TiH₂OF₅⁻ + TiH₄O₄ + 2 H₂O", "free_energy_at_25_C_kJ_per_mol": {"ωB97M-V": -64.6, "PBE0-D3(BJ)": -52.4, "r²SCAN-D4": -72.7, "LC-ωPBE-D3(BJ)": -50.0, "ωB97M-V in C-PCM": -81.3}, "energy_without_thermal_terms_by_ωB97M-V_kJ_per_mol": -155.6, "centre": "Ti6", "centre's_charge": 1.66, "centre's_neighbours": [{"atoms": "Ti6–O5", "group": "OH(Ti), which leaves", "length_ang": 4.152, "bond_order": 0, "charge": -0.78, "hydrogen_bonds_accepted": 0}, {"atoms": "Ti6–F7", "group": "F", "length_ang": 1.896, "bond_order": 0.58, "charge": -0.56, "hydrogen_bonds_accepted": 1}, {"atoms": "Ti6–F8", "group": "F", "length_ang": 1.825, "bond_order": 0.76, "charge": -0.52, "hydrogen_bonds_accepted": 0}, {"atoms": "Ti6–F9", "group": "F", "length_ang": 1.84, "bond_order": 0.72, "charge": -0.55, "hydrogen_bonds_accepted": 0}, {"atoms": "Ti6–F10", "group": "F", "length_ang": 1.841, "bond_order": 0.72, "charge": -0.55, "hydrogen_bonds_accepted": 0}, {"atoms": "Ti6–F11", "group": "F", "length_ang": 1.895, "bond_order": 0.58, "charge": -0.56, "hydrogen_bonds_accepted": 1}, {"atoms": "Ti6–O12", "group": "OH₂", "length_ang": 2.12, "bond_order": 0.35, "charge": -0.74, "hydrogen_bonds_accepted": 0}]}], "barrier": {"at_25_C_kJ_per_mol": {"ωB97M-V": 70.2, "PBE0-D3(BJ)": 47.1, "r²SCAN-D4": 61.5, "LC-ωPBE-D3(BJ)": 59.0, "ωB97M-V in C-PCM": 69.4}, "range_over_the_methods_kJ_per_mol": 23.1, "that_range_as_percent_of_ωB97M-V's_barrier": 33, "by_ωB97M-V_it_runs": "from intermediate 2 to saddle 4", "its_parts_by_ωB97M-V_kJ_per_mol": {"energy_in_a_vacuum": -79.2, "the_continuum": 156.8, "zero_point_energy": -6.4, "thermal_enthalpy": -1.6, "minus_T_times_entropy": 0.7}, "the_same_rise_by_the_structures'_B3LYP-D4_kJ_per_mol": 42.2}, "rates": [{"celsius": 25, "barrier_by_ωB97M-V_kJ_per_mol": 70.2, "log10_of_the_rate_per_second_with_1_mol_per_L_of_etchant": {"ωB97M-V": 0.5, "PBE0-D3(BJ)": 4.5, "r²SCAN-D4": 2.0, "LC-ωPBE-D3(BJ)": 2.5, "ωB97M-V in C-PCM": 0.6}}, {"celsius": 80, "barrier_by_ωB97M-V_kJ_per_mol": 71.0, "log10_of_the_rate_per_second_with_1_mol_per_L_of_etchant": {"ωB97M-V": 2.4, "PBE0-D3(BJ)": 5.8, "r²SCAN-D4": 3.7, "LC-ωPBE-D3(BJ)": 4.0, "ωB97M-V in C-PCM": 2.5}}], "another_path": {"mechanism": "binding first: the metal takes a new group, beside its waters or in place of one, and the bond breaks afterwards", "points": ["the reactants' complex", "saddle 1", "intermediate 1", "saddle 2", "intermediate 2", "saddle 3", "intermediate 3", {"point": "saddle 5", "what": "Between the two ends of its descents, H19 moves from O13 to O5 and H23 moves from O14 to O13.", "unstable_mode_per_cm": "605i", "that_mode_mostly_changes": ["O5–H19", "O13–H19"], "free_energy_at_25_C_kJ_per_mol": {"ωB97M-V": -29.8, "PBE0-D3(BJ)": -9.1, "r²SCAN-D4": -42.4, "LC-ωPBE-D3(BJ)": -17.8, "ωB97M-V in C-PCM": -41.1}, "energy_without_thermal_terms_by_ωB97M-V_kJ_per_mol": -128.7, "centre": "Ti6", "centre's_charge": 1.66, "centre's_neighbours": [{"atoms": "Ti6–O5", "group": "OH(Ti), which leaves", "length_ang": 2.114, "bond_order": 0.37, "charge": -0.79, "hydrogen_bonds_accepted": 1}, {"atoms": "Ti6–F7", "group": "F", "length_ang": 1.906, "bond_order": 0.56, "charge": -0.57, "hydrogen_bonds_accepted": 1, "angle_from_the_leaving_atom": 87}, {"atoms": "Ti6–F8", "group": "F", "length_ang": 1.845, "bond_order": 0.7, "charge": -0.55, "hydrogen_bonds_accepted": 0, "angle_from_the_leaving_atom": 85}, {"atoms": "Ti6–F9", "group": "F", "length_ang": 1.829, "bond_order": 0.76, "charge": -0.52, "hydrogen_bonds_accepted": 0, "angle_from_the_leaving_atom": 177}, {"atoms": "Ti6–F10", "group": "F", "length_ang": 1.888, "bond_order": 0.59, "charge": -0.56, "hydrogen_bonds_accepted": 1, "angle_from_the_leaving_atom": 84}, {"atoms": "Ti6–F11", "group": "F", "length_ang": 1.843, "bond_order": 0.71, "charge": -0.55, "hydrogen_bonds_accepted": 0, "angle_from_the_leaving_atom": 89}], "other_changing_bonds": [{"atoms": "O5–H19", "length_ang": 1.296, "bond_order": 0.34}, {"atoms": "O13–H19", "length_ang": 1.14, "bond_order": 0.49}, {"atoms": "O13–H23", "length_ang": 1.07, "bond_order": 0.58}, {"atoms": "O14–H23", "length_ang": 1.418, "bond_order": 0.26}]}, {"point": "intermediate 4", "what": "an intermediate with the bond whole, and a new group other than water on the metal", "molecules": "Ti₂H₆O₅F₅⁻ + 2 H₂O", "free_energy_at_25_C_kJ_per_mol": {"ωB97M-V": -58.3, "PBE0-D3(BJ)": -38.5, "r²SCAN-D4": -66.8, "LC-ωPBE-D3(BJ)": -40.0, "ωB97M-V in C-PCM": -76.7}, "energy_without_thermal_terms_by_ωB97M-V_kJ_per_mol": -151.9, "centre": "Ti6", "centre's_charge": 1.67, "centre's_neighbours": [{"atoms": "Ti6–O5", "group": "OH₂(Ti), which leaves", "length_ang": 2.249, "bond_order": 0.26, "charge": -0.71, "hydrogen_bonds_accepted": 0}, {"atoms": "Ti6–F7", "group": "F", "length_ang": 1.873, "bond_order": 0.63, "charge": -0.56, "hydrogen_bonds_accepted": 1, "angle_from_the_leaving_atom": 82}, {"atoms": "Ti6–F8", "group": "F", "length_ang": 1.838, "bond_order": 0.72, "charge": -0.55, "hydrogen_bonds_accepted": 0, "angle_from_the_leaving_atom": 84}, {"atoms": "Ti6–F9", "group": "F", "length_ang": 1.805, "bond_order": 0.81, "charge": -0.49, "hydrogen_bonds_accepted": 0, "angle_from_the_leaving_atom": 178}, {"atoms": "Ti6–F10", "group": "F", "length_ang": 1.862, "bond_order": 0.66, "charge": -0.55, "hydrogen_bonds_accepted": 1, "angle_from_the_leaving_atom": 86}, {"atoms": "Ti6–F11", "group": "F", "length_ang": 1.873, "bond_order": 0.63, "charge": -0.55, "hydrogen_bonds_accepted": 1, "angle_from_the_leaving_atom": 84}]}, {"point": "saddle 6", "what": "Between the two ends of its descents, Ti6–O5 breaks.", "unstable_mode_per_cm": "40i", "that_mode_mostly_changes": ["O5–Ti6"], "free_energy_at_25_C_kJ_per_mol": {"ωB97M-V": -19.6, "PBE0-D3(BJ)": 4.1, "r²SCAN-D4": -22.0, "LC-ωPBE-D3(BJ)": -4.7, "ωB97M-V in C-PCM": -30.9}, "energy_without_thermal_terms_by_ωB97M-V_kJ_per_mol": -117.4, "centre": "Ti6", "centre's_charge": 1.71, "centre's_neighbours": [{"atoms": "Ti6–O5", "group": "OH₂(Ti), which leaves", "length_ang": 3.266, "bond_order": 0, "charge": -0.72, "hydrogen_bonds_accepted": 0}, {"atoms": "Ti6–F7", "group": "F", "length_ang": 1.834, "bond_order": 0.73, "charge": -0.54, "hydrogen_bonds_accepted": 0, "angle_from_the_leaving_atom": 93}, {"atoms": "Ti6–F8", "group": "F", "length_ang": 1.833, "bond_order": 0.69, "charge": -0.52, "hydrogen_bonds_accepted": 1, "angle_from_the_leaving_atom": 69}, {"atoms": "Ti6–F9", "group": "F", "length_ang": 1.875, "bond_order": 0.61, "charge": -0.56, "hydrogen_bonds_accepted": 1, "angle_from_the_leaving_atom": 80}, {"atoms": "Ti6–F10", "group": "F", "length_ang": 1.785, "bond_order": 0.84, "charge": -0.48, "hydrogen_bonds_accepted": 0, "angle_from_the_leaving_atom": 172}, {"atoms": "Ti6–F11", "group": "F", "length_ang": 1.81, "bond_order": 0.76, "charge": -0.52, "hydrogen_bonds_accepted": 0, "angle_from_the_leaving_atom": 62}]}, "the products' complex"], "barrier_at_25_C_kJ_per_mol": {"ωB97M-V": 74.8, "PBE0-D3(BJ)": 70.1, "r²SCAN-D4": 75.2, "LC-ωPBE-D3(BJ)": 68.1, "ωB97M-V in C-PCM": 79.5}}, "a_third_path": {"mechanism": "binding first: the metal takes a new group, beside its waters or in place of one, and the bond breaks afterwards", "points": ["the reactants' complex", "saddle 1", "intermediate 1", "saddle 2", "intermediate 2", {"point": "saddle 7", "what": "Between the two ends of its descents, Ti6–O5 breaks.", "unstable_mode_per_cm": "42i", "that_mode_mostly_changes": ["O5–Ti6"], "free_energy_at_25_C_kJ_per_mol": {"ωB97M-V": -19.0, "PBE0-D3(BJ)": 4.6, "r²SCAN-D4": -20.1, "LC-ωPBE-D3(BJ)": -5.4, "ωB97M-V in C-PCM": -31.9}, "energy_without_thermal_terms_by_ωB97M-V_kJ_per_mol": -116.3, "centre": "Ti6", "centre's_charge": 1.71, "centre's_neighbours": [{"atoms": "Ti6–O5", "group": "O(Ti), which leaves", "length_ang": 3.476, "bond_order": 0, "charge": -0.73, "hydrogen_bonds_accepted": 0}, {"atoms": "Ti6–F7", "group": "F", "length_ang": 1.782, "bond_order": 0.85, "charge": -0.48, "hydrogen_bonds_accepted": 0, "angle_from_the_leaving_atom": 176}, {"atoms": "Ti6–F8", "group": "F", "length_ang": 1.881, "bond_order": 0.6, "charge": -0.56, "hydrogen_bonds_accepted": 1, "angle_from_the_leaving_atom": 82}, {"atoms": "Ti6–F9", "group": "F", "length_ang": 1.804, "bond_order": 0.78, "charge": -0.51, "hydrogen_bonds_accepted": 0, "angle_from_the_leaving_atom": 67}, {"atoms": "Ti6–F10", "group": "F", "length_ang": 1.84, "bond_order": 0.68, "charge": -0.52, "hydrogen_bonds_accepted": 1, "angle_from_the_leaving_atom": 68}, {"atoms": "Ti6–F11", "group": "F", "length_ang": 1.833, "bond_order": 0.73, "charge": -0.54, "hydrogen_bonds_accepted": 0, "angle_from_the_leaving_atom": 89}]}, "the products' complex"], "barrier_at_25_C_kJ_per_mol": {"ωB97M-V": 75.5, "PBE0-D3(BJ)": 70.7, "r²SCAN-D4": 77.1, "LC-ωPBE-D3(BJ)": 67.4, "ωB97M-V in C-PCM": 78.5}}, "net_reaction": {"about": "That bond's reaction with the neutral reagent, between separate molecules in the continuum with no explicit water, each at 1 mol/L but for water, which is pure. Against eight measured equilibria, ωB97M-V's net reactions are 28 kJ/mol (109%) too favourable for the four in which HF replaces a borate's OH, and 6 (47%) off on average for the rest. Against the NBS tables (Wagman et al., J. Phys. Chem. Ref. Data 11, Suppl. 2, 1982), ωB97M-V in SMD hydrates a lone HF 14 kJ/mol (43%) too weakly, and a water 4 kJ/mol (16%) too strongly, which by itself makes the side with HF too high.", "smiles": "F + [OH][Ti]([OH])([OH])[O][Ti]([F])([F])[F] >> [F][Ti]([F])([F])[F] + [OH][Ti]([OH])([OH])[OH]", "free_energy_at_25_C_kJ_per_mol": {"ωB97M-V": -12.5, "PBE0-D3(BJ)": -8.9, "r²SCAN-D4": -14.8, "LC-ωPBE-D3(BJ)": -13.9, "CCSD(T)": 2.0, "ωB97M-V in C-PCM": -6.7}, "energy_without_thermal_terms_by_ωB97M-V_kJ_per_mol": 3.1}, "other_saddles_or_held_points": {"about": "These are the structures' own B3LYP-D4 energies, with no thermal terms, above the reactants' complex. None is on the paths above.", "list": [{"between": ["intermediate 1", "an intermediate with the bond whole, and a new group other than water on the metal"], "is_a_saddle": true, "energy_kJ_per_mol": 0.2, "changing_bonds_ang": ["Ti–F 2.96"]}]}, "starts_in_the_search": 9660, "series": ["MF₃–OM(OH)₃, in which what changes is the element M", "TiF₃–OTi(OH)₃ with each etchant"], "structures_ang": {"the separate cluster": ["O -1.407 1.266 -1.791", "Ti -0.388 0.017 -0.986", "O 1.245 -0.061 -1.739", "O -1.182 -1.597 -1.048", "O -0.177 0.498 0.816", "Ti 0.642 0.238 2.329", "F 2.309 0.868 2.196", "F -0.246 1.099 3.619", "F 0.688 -1.515 2.678", "H -2.267 1.127 -2.221", "H 1.584 0.486 -2.467", "H -0.802 -2.424 -1.386"], "the reactants' complex": ["O 1.908 0.526 -3.626", "Ti 1.320 0.335 -1.907", "O 1.634 1.883 -1.039", "O 2.126 -1.061 -1.098", "O -0.497 0.014 -1.848", "Ti -1.890 -0.166 -0.748", "F -3.199 -0.370 -2.014", "F -2.250 1.615 -0.410", "F -1.754 -1.967 -0.354", "F 0.861 2.079 1.464", "F 2.394 0.820 2.664", "O 1.510 -1.475 1.513", "O -0.710 0.024 1.010", "O -3.578 -0.375 0.785", "H 2.081 -0.226 -4.215", "H 1.374 2.021 -0.088", "H 1.977 -1.286 -0.143", "H 1.614 -2.305 2.003", "H -0.035 -0.676 1.184", "H 1.942 -0.773 2.050", "H -0.227 0.878 1.165", "H 1.712 1.417 2.136", "H -4.275 0.298 0.734", "H -4.038 -1.230 0.781"], "saddle 1": ["O 0.943 2.610 1.029", "Ti 0.127 1.458 -0.151", "O 1.543 1.181 -1.389", "O -1.648 1.350 1.158", "O 0.585 -0.177 0.764", "Ti 1.324 -1.762 0.857", "F 2.968 -1.545 1.594", "F 0.581 -2.415 2.402", "F 1.148 -3.371 -0.038", "F -1.393 -2.141 0.105", "F -2.507 -1.050 1.773", "O -1.078 -0.004 -1.363", "O 2.272 -1.272 -1.028", "O -0.811 2.722 -1.110", "H 1.451 1.547 -2.282", "H -2.412 1.848 0.830", "H -1.989 0.453 1.417", "H 2.049 -1.853 -1.771", "H -1.220 -0.856 -0.872", "H -1.956 0.301 -1.635", "H 2.046 -0.326 -1.303", "H -1.967 -1.618 0.974", "H 1.529 2.284 1.729", "H -1.582 2.635 -1.689"], "intermediate 1": ["O 2.113 1.197 1.898", "Ti 1.471 -0.018 0.707", "O 1.668 -1.578 2.191", "O 3.034 -0.450 -0.122", "O 0.678 1.037 -0.589", "Ti -0.740 1.303 -1.647", "F -1.995 1.149 -0.205", "F -0.906 3.144 -1.569", "F 0.150 1.416 -3.271", "F -1.078 -0.543 -2.003", "F -0.630 -2.535 1.964", "O -0.496 0.069 1.717", "O -2.636 1.496 -2.928", "O 0.494 -1.729 -0.205", "H 1.892 -1.247 3.075", "H 3.115 -1.010 -0.909", "H -0.799 -0.856 1.915", "H 0.799 -2.094 2.276", "H 1.635 1.561 2.659", "H -1.165 0.459 1.105", "H -3.255 2.190 -2.649", "H -0.057 -2.211 0.476", "H -0.126 -1.433 -0.913", "H -3.165 0.684 -2.973"], "saddle 2": ["O -1.436 -1.925 1.102", "Ti 0.250 -1.456 0.269", "O 2.030 -0.463 -0.453", "O 1.332 -2.335 1.486", "O -0.670 -0.111 -0.701", "Ti -1.599 1.368 -1.007", "F -2.377 0.727 -2.574", "F -3.237 2.140 -0.593", "F -0.504 2.518 -1.935", "F -0.984 2.133 0.649", "F -3.193 -0.384 0.622", "O 0.361 0.200 1.818", "O 0.324 -2.726 -1.055", "O 2.045 2.156 -0.920", "H -1.430 -2.328 1.983", "H 2.023 0.523 -0.631", "H 1.697 -2.010 2.321", "H -2.459 -1.072 0.866", "H 1.265 0.471 2.041", "H 1.200 2.390 -1.355", "H 2.735 2.406 -1.554", "H -0.117 -2.587 -1.908", "H 2.833 -0.646 0.058", "H -0.089 1.009 1.470"], "intermediate 2": ["O -0.571 1.024 -2.031", "Ti -0.618 0.939 -0.171", "O 1.593 0.737 -0.205", "O -2.305 1.620 0.179", "O -0.770 -0.784 0.069", "Ti -0.072 -2.417 0.846", "F 0.676 -3.933 1.631", "F -0.029 -3.204 -0.859", "F -1.783 -3.046 1.168", "F 1.713 -1.751 0.543", "F -0.035 -1.508 2.531", "O 0.094 3.045 -0.095", "O 0.300 -1.455 -3.043", "O -0.126 1.070 1.956", "H 0.002 -0.576 -2.721", "H 1.955 0.833 -1.100", "H -2.840 1.245 0.896", "H 0.177 -2.051 -2.279", "H -0.417 3.648 0.469", "H -0.026 0.154 2.319", "H 0.679 1.555 2.196", "H -0.412 1.860 -2.494", "H 1.788 -0.199 0.066", "H 1.027 3.195 0.128"], "saddle 3": ["O -2.292 1.368 -0.041", "Ti -0.690 1.691 -0.889", "O -0.071 3.347 -0.417", "O -0.830 1.621 -2.684", "O 0.484 0.385 -0.396", "Ti 1.949 -0.626 -1.470", "F 3.218 -1.550 -2.424", "F 2.725 1.010 -1.853", "F 1.023 -2.231 -1.061", "F 2.883 -0.765 0.118", "F 0.842 -0.443 -3.000", "O 0.396 -2.993 1.435", "O 0.349 -0.361 1.908", "O -2.028 0.650 2.591", "H -3.119 1.156 -0.502", "H 0.095 3.603 0.505", "H -0.312 0.879 -3.076", "H -2.254 0.916 1.667", "H 0.310 -1.358 1.852", "H -0.470 -3.430 1.448", "H 0.594 -2.838 0.484", "H 0.430 0.028 0.723", "H -2.695 -0.009 2.838", "H -0.540 -0.050 2.243"], "intermediate 3": ["O -0.526 2.542 0.038", "Ti 0.703 1.388 -0.663", "O 0.506 1.637 -2.476", "O 1.090 0.740 1.468", "O -0.720 -0.099 -0.564", "Ti -2.308 -0.634 0.588", "F -1.276 -0.177 2.121", "F -3.210 -1.056 -0.967", "F -3.730 -1.135 1.642", "F -2.861 1.160 0.503", "F -1.549 -2.362 0.657", "O 1.160 -2.546 0.360", "O 2.276 2.337 -0.462", "O 1.919 -0.400 -1.023", "H -1.436 2.216 0.205", "H -0.352 1.872 -2.862", "H 0.252 0.371 1.840", "H 1.664 -1.230 -0.525", "H 0.182 -2.522 0.461", "H -0.586 -0.744 -1.275", "H 2.871 -0.275 -0.887", "H 2.835 2.289 0.328", "H 1.743 0.028 1.548", "H 1.352 -3.401 -0.055"], "saddle 4": ["O -1.877 -0.409 2.317", "Ti -2.115 0.207 0.619", "O -3.878 0.013 0.161", "O -1.670 2.006 0.617", "O -1.066 -0.684 -0.497", "Ti 1.309 -2.294 0.963", "F 2.153 -2.214 -0.690", "F 1.609 -0.493 1.121", "F 0.218 -2.154 2.470", "F 2.600 -3.204 1.781", "F 0.105 -3.440 0.249", "O 1.748 2.111 -1.963", "O 1.100 2.212 0.686", "O 0.769 -0.417 -2.333", "H -1.156 -1.053 2.492", "H -4.172 -0.257 -0.724", "H -2.062 2.624 -0.021", "H 1.512 2.229 -1.006", "H 1.333 1.291 0.912", "H 1.151 0.494 -2.244", "H -0.381 -0.541 -1.226", "H 0.115 2.210 0.685", "H 1.428 -1.015 -1.932", "H 1.225 2.776 -2.436"], "the products' complex": ["O 0.876 -1.655 -0.906", "Ti 0.620 -2.065 0.847", "O 1.549 -0.836 1.878", "O 1.145 -3.774 1.212", "O -1.117 -1.892 1.266", "Ti -2.082 1.190 -1.342", "F -1.109 -0.293 -2.012", "F -3.625 0.649 -2.153", "F -1.495 2.192 -2.770", "F -2.853 2.655 -0.535", "F -2.419 0.176 0.223", "O -0.288 1.792 -0.387", "O 2.107 0.848 -1.175", "O 0.017 1.406 2.228", "H 0.130 -1.214 -1.386", "H 2.494 -0.663 1.735", "H 1.869 -0.104 -1.115", "H -1.640 -1.126 0.916", "H 1.967 -4.177 0.888", "H 0.585 1.481 -0.752", "H -0.222 1.684 0.605", "H 2.334 0.993 -2.106", "H 0.621 0.623 2.192", "H 0.536 2.110 2.646"], "saddle 5": ["O -0.358 1.299 1.556", "Ti 1.593 0.473 0.544", "O 2.489 1.309 1.961", "O 2.770 -0.348 -0.287", "O -0.071 -0.607 -0.838", "Ti -2.016 -1.379 -0.538", "F -1.444 -1.872 1.212", "F -1.319 -2.955 -1.197", "F -3.688 -2.039 -0.197", "F -2.383 0.349 0.126", "F -2.474 -0.816 -2.233", "O 1.001 -1.189 1.803", "O 0.062 1.113 -2.534", "O 1.333 2.031 -0.644", "H -0.476 1.011 2.474", "H 3.446 1.191 2.050", "H -1.171 1.009 1.082", "H 0.074 -1.503 1.637", "H -0.097 0.237 -1.822", "H 0.859 2.761 -0.215", "H 0.475 -1.340 -1.164", "H -0.792 1.556 -2.671", "H 0.617 1.680 -1.816", "H 1.570 -1.970 1.709"], "intermediate 4": ["O 1.343 0.118 -2.497", "Ti -1.129 -1.547 -0.274", "O -2.160 -3.046 -0.439", "O -2.118 -0.286 -1.139", "O 0.398 0.383 -0.016", "Ti -0.140 2.355 0.920", "F -0.893 1.224 2.209", "F 0.723 3.071 -0.536", "F -0.635 3.907 1.697", "F 1.486 2.223 1.819", "F -1.694 2.184 -0.111", "O 0.387 -2.106 -1.241", "O 2.400 -0.386 1.556", "O -1.014 -1.441 1.545", "H 0.746 0.432 -3.193", "H -2.514 -3.349 -1.291", "H 2.089 -1.013 2.228", "H -2.036 0.652 -0.858", "H 1.153 -0.006 0.517", "H -0.947 -0.548 1.946", "H 0.763 0.496 -0.937", "H 1.041 -0.800 -2.290", "H 2.357 0.488 1.988", "H 0.394 -3.005 -1.603"], "saddle 6": ["O -1.555 2.152 0.776", "Ti -1.642 0.716 -0.083", "O -3.366 0.025 0.292", "O -1.847 1.275 -1.882", "O 0.586 0.679 -0.317", "Ti 2.490 -1.941 0.103", "F 3.919 -0.920 0.630", "F 1.649 -1.489 1.667", "F 0.894 -2.794 -0.391", "F 3.400 -3.476 0.136", "F 2.494 -1.121 -1.511", "O -1.291 -1.409 -1.209", "O 0.900 3.268 0.431", "O -0.957 -0.605 1.591", "H 0.944 0.408 -1.176", "H -3.900 0.468 0.967", "H -1.798 2.224 -2.067", "H -1.167 -1.265 -2.160", "H 1.358 3.407 1.274", "H -1.487 -1.410 1.697", "H 0.941 1.583 -0.127", "H -0.034 3.045 0.675", "H -0.021 -0.893 1.606", "H -0.510 -1.928 -0.923"], "saddle 7": ["O -0.193 1.388 -2.226", "Ti -0.486 0.520 -0.566", "O 1.681 -0.036 -0.678", "O -2.038 1.472 0.056", "O -1.093 -0.977 -0.945", "Ti 0.652 -3.771 0.166", "F 1.656 -5.143 0.700", "F 2.102 -2.575 0.084", "F 0.535 -3.665 -1.632", "F 0.032 -2.740 1.558", "F -0.933 -4.690 0.216", "O 0.683 2.486 0.377", "O -1.589 3.858 1.104", "O -0.013 -0.039 1.517", "H -1.918 2.998 0.715", "H 2.017 0.047 -1.584", "H -2.850 0.970 0.215", "H -1.888 4.547 0.491", "H 1.227 2.924 -0.295", "H 0.074 -1.009 1.635", "H 0.787 0.362 1.891", "H -0.333 0.880 -3.038", "H 1.882 -0.959 -0.400", "H 0.002 3.151 0.639"]}, "run_times": ["search by a learned potential (OrbMol-v2) plus a model of solvation (24 atoms): 596 s on 32 vCPUs (AMD EPYC).", "convergence of saddles, with the descents to their ends, by B3LYP-D4 in C-PCM water, in PySCF, 12 runs (24 atoms): 624 to 2,313 s each on 16 vCPUs (AMD EPYC, Intel Xeon).", "relaxation of the lowest candidates by B3LYP-D4 in C-PCM water, in PySCF, 12 runs (24 atoms): 60 to 880 s each on 16 vCPUs (AMD EPYC, Intel Xeon).", "search by a learned potential (OrbMol-v2) plus a model of solvation, 5 runs (12 to 24 atoms): 110 to 2,151 s each on 16 vCPUs (AMD EPYC).", "vibrations by B3LYP-D4 in C-PCM water, in PySCF, 16 runs (24 atoms): 521 to 851 s each on 32 vCPUs (AMD EPYC, Intel Xeon).", "def2-TZVPD single points in PySCF, in four functionals in SMD water, and in ωB97M-V also in C-PCM and a vacuum, 22 runs (24 atoms): 714 to 1,500 s each on 8 vCPUs (AMD EPYC, Intel Xeon).", "relaxation of the lowest candidates by B3LYP-D4 in C-PCM water, in PySCF (12 atoms): 826 s on 8 vCPUs (AMD EPYC).", "vibrations by B3LYP-D4 in C-PCM water, in PySCF (12 atoms): 224 s on 16 vCPUs (AMD EPYC).", "relaxation of the lowest candidates by B3LYP-D4 in C-PCM water, in PySCF, 7 runs (2 to 12 atoms): 12 to 163 s each on 4 vCPUs (AMD EPYC, Intel Xeon).", "vibrations by B3LYP-D4 in C-PCM water, in PySCF, 6 runs (2 to 12 atoms): 7 to 189 s each on 4 vCPUs (AMD EPYC, Intel Xeon).", "def2-TZVPD single points in PySCF, in four functionals in SMD water, and in ωB97M-V also in C-PCM and a vacuum, 6 runs (2 to 12 atoms): 11 to 617 s each on 4 vCPUs (AMD EPYC, Intel Xeon).", "search by a learned potential (OrbMol-v2) plus a model of solvation, 3 runs (2 to 9 atoms): 11 to 205 s each on 4 vCPUs (AMD EPYC, Intel Xeon)."]}